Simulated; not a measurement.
{"formula": "Cu2ZrS3", "space_group": "C2/m", "property": "phonon spectrum", "method": {"name": "harmonic phonons by finite displacements in r²SCAN", "program": "Our DFT code for the forces and phonopy 4.13 for the interpolation, with our own scripts for the force constants and sums", "known_error": "In our tests of r²SCAN, 11 of 136 crystals with a measured structure had an imaginary mode, and in 7 crystals whose lowest mode was at 20i to 73i cm⁻¹, VASP's lay within 9 cm⁻¹ of it."}, "notes": ["The force constants are from frozen waves at 6 distinct wavevectors, on a superlattice that is at least 7 Å across.", "The LO–TO splitting is from Born charges and ε∞ found by perturbation theory in our DFT code with r²SCAN.", "The optical frequencies at Γ are without the shift of the longitudinal modes.", "The zone's boundary is listed only where a wave doubles the cell.", "The dispersion's lines are in the reciprocal axes of the conventional cell, and run from Γ up to the wave that doubles the primitive cell. A point with * is interpolated, which is least sure for the lowest branches, and can make a real mode imaginary. At ζ = 0 the longitudinal modes have their shift for that direction. On a superlattice under 10 Å across, a low mode with * can be off by half or more, as one was in our test of HfVGe.", "A negative frequency is an imaginary one.", "Wavevectors q are in the reciprocal axes of the conventional cell.", "The remaining notes are on the crystal's structure and ground state.", "r²SCAN puts Cu's and Ag's filled d levels too high, so such a compound's gap is typically 0.6 to 1.1 eV too narrow, and can close."], "caution": "Some of these results are doubtful; see the notes after them.", "values": {"has_imaginary_modes": true, "most_imaginary_frequency_cm-1": -37, "most_imaginary_at": "Γ", "highest_frequency_cm-1": 376, "optical_frequencies_at_gamma_cm-1": [-37, 54, 56, 66, 89, 106, 107, 116, 116, 127, 137, 145, 146, 164, 167, 174, 190, 228, 242, 247, 262, 270, 271, 287, 288, 304, 313, 319, 333, 337, 345, 356, 362], "highest_longitudinal_frequency_at_gamma_cm-1": 369, "frequencies_at_zone_boundary_cm-1": {"q = (1, 0, 0)": [-36, 25, 32, 45, 56, 66, 74, 96, 98, 105, 107, 116, 128, 132, 139, 146, 163, 168, 175, 190, 224, 246, 253, 263, 270, 271, 286, 289, 314, 319, 321, 336, 341, 346, 359, 360], "q = (1, 0, 1/2)": [-31, 44, 45, 49, 55, 67, 78, 87, 107, 108, 111, 112, 130, 132, 140, 148, 170, 171, 175, 187, 222, 246, 257, 271, 271, 280, 287, 288, 308, 309, 323, 327, 339, 347, 363, 363], "q = (0, 0, 1/2)": [-30, 29, 42, 49, 58, 67, 78, 86, 107, 108, 111, 112, 130, 133, 146, 149, 169, 171, 171, 187, 233, 234, 260, 265, 271, 272, 287, 288, 299, 318, 321, 335, 339, 339, 353, 376], "q = (1/2, 1/2, 0)": [36, 38, 68, 70, 85, 97, 104, 107, 111, 130, 134, 137, 138, 140, 159, 160, 177, 179, 229, 234, 240, 245, 245, 257, 302, 303, 304, 307, 309, 314, 322, 324, 328, 335, 345, 347], "q = (1/2, 1/2, 1/2)": [39, 40, 72, 74, 82, 98, 102, 104, 108, 129, 130, 131, 142, 144, 160, 160, 179, 181, 210, 210, 234, 252, 253, 255, 298, 302, 303, 305, 311, 313, 325, 328, 329, 334, 347, 350]}, "dispersion_cm-1": {"(ζ, 0, 0)": {"ζ = 0": [-37, 0, 0, 0, 54, 56, 66, 89, 106, 107, 116, 116, 128, 137, 145, 147, 164, 168, 174, 189, 228, 242, 261, 262, 270, 271, 287, 288, 312, 313, 325, 333, 345, 346, 356, 362], "ζ = 1/2*": [-36, 19, 20, 46, 51, 56, 69, 84, 105, 107, 116, 119, 129, 131, 141, 146, 163, 168, 174, 190, 226, 244, 256, 263, 270, 271, 286, 289, 313, 316, 324, 335, 343, 347, 357, 361], "ζ = 1": [-36, 25, 32, 45, 56, 66, 74, 96, 98, 105, 107, 116, 128, 132, 139, 146, 163, 168, 175, 190, 224, 246, 253, 263, 270, 271, 286, 289, 314, 319, 321, 336, 341, 346, 359, 360]}, "(0, ζ, 0)": {"ζ = 0": [-27, 0, 0, 0, 54, 56, 66, 89, 106, 107, 116, 116, 127, 137, 145, 164, 167, 174, 189, 193, 228, 242, 247, 262, 271, 287, 288, 304, 313, 319, 319, 333, 337, 345, 356, 362], "ζ = 1/2*": [36, 38, 68, 70, 85, 97, 104, 107, 110, 130, 135, 135, 138, 140, 159, 160, 177, 179, 230, 234, 240, 244, 246, 257, 301, 302, 306, 307, 310, 313, 322, 325, 328, 336, 345, 347], "ζ = 1": [-36, 25, 32, 45, 56, 66, 74, 96, 98, 105, 107, 116, 128, 132, 139, 146, 163, 168, 175, 190, 224, 246, 253, 263, 270, 271, 286, 289, 314, 319, 321, 336, 341, 346, 359, 360]}, "(0, 0, ζ)": {"ζ = 0": [-37, 0, 0, 0, 54, 58, 66, 89, 106, 107, 116, 116, 128, 137, 145, 147, 164, 169, 174, 189, 228, 242, 254, 262, 270, 271, 287, 288, 307, 313, 326, 333, 337, 345, 362, 369], "ζ = 1/4*": [-33, 20, 27, 42, 56, 56, 70, 90, 106, 107, 114, 114, 131, 135, 145, 154, 155, 168, 183, 185, 230, 239, 258, 263, 271, 271, 287, 288, 301, 317, 324, 335, 338, 342, 356, 374], "ζ = 1/2": [-30, 29, 42, 49, 58, 67, 78, 86, 107, 108, 111, 112, 130, 133, 146, 149, 169, 171, 171, 187, 233, 234, 260, 265, 271, 272, 287, 288, 299, 318, 321, 335, 339, 339, 353, 376]}}, "density_of_states": {"bin_width_cm-1": 20, "percent_of_modes": [1, 3, 4, 7, 5, 9, 9, 7, 6, 2, 2, 4, 7, 2, 7, 9, 10, 5, 1], "percent_imaginary": 1.1}, "mean_frequency_cm-1": null, "zero_point_energy_meV_per_atom": null, "vibrational_entropy_J_per_K_mol_atoms": null, "isochoric_heat_capacity_J_per_K_mol_atoms": null}, "structure": {"cell": {"a": 18.427, "b": 3.754, "c": 6.569, "beta": 95.94}, "sites": [["Cu", "4i", 0.043, 0, 0.1742], ["Cu", "4i", 0.2959, 0, 0.5403], ["Zr", "4i", 0.3507, 0, 0.9608], ["S", "4i", 0.0841, 0, 0.8429], ["S", "4i", 0.2429, 0, 0.2193], ["S", "4i", 0.4158, 0, 0.6529]], "relaxed_in": "r²SCAN", "starting_structure": "a calculated one from the Alexandria database"}, "ground_state": {"method": "r²SCAN", "program": "our DFT code", "energy_above_hull_meV_per_atom": 0, "magnetic_order": "none"}, "notes_on_the_results": {"notes": ["There are imaginary modes at 4 of the 6 wavevectors that were calculated. The lowest calculated mode is 37i cm⁻¹ at Γ. It has 84% of its kinetic energy on Cu, and moves the atoms mostly along b. Cu moves furthest. So the crystal would distort at 0 K, unless zero-point motion prevents it. Heat can make such a structure stable, which harmonic phonons can't show.", "The sums over the modes don't count as values, since they need every mode to be real. With every imaginary mode, which is 1.1% of all, taken as a real one of the same size, the sums over the zone give a mean frequency of 199 cm⁻¹, a zero-point energy of 37.0 meV per atom, and at 298 K an entropy of 31.8 and a heat capacity of 22.7 J/(K·mol of atoms)."]}, "run_times": {"this_property": ["Our DFT code, r²SCAN single point, 97 runs: from 16 s (12 atoms, 280 k-points) to 52 s (24 atoms, 140 k-points) on 16 vCPUs (AMD EPYC), summing to 62 min.", "Our DFT code, r²SCAN DFPT permittivity and Born charges with their ground state (12 atoms, 200 k-points, further k-points of its own for the field's response): 77 s on 16 vCPUs (AMD EPYC).", "phonopy, phonon spectrum and thermal properties from given force constants (12 atoms): 5 s on 4 vCPUs (AMD EPYC).", "phonopy, phonon density of states from given force constants (12 atoms): 3 s on 4 vCPUs (AMD EPYC).", "phonopy, phonon dispersion from given force constants (12 atoms): 2 s on 4 vCPUs (AMD EPYC).", "Together these used 17 vCPU-hours."]}}